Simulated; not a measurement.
{"formula": "BaMn2F6", "space_group": "P-31m", "property": "band gap and magnetic moments under pressure", "method": {"name": "r²SCAN+U (U = 1.7 eV on Mn), from cells of slightly less and more volume with the shape and atoms relaxed, at 0 K", "program": "dft", "known_error": "In our tests of r²SCAN on nine mostly stiff crystals without moments, the gap's dE/d ln V was on average 1.0 eV from the measured one and its dE/dP 7 meV per GPa, though a soft crystal's error per GPa can be many times that, and those tests say nothing of a magnet's slopes."}, "notes": ["The remaining notes are on the crystal's structure and ground state.", "In our tests on five chlorides and bromides, the gap in r²SCAN with a U was up to 1.5 eV too narrow. We have tested no fluoride, whose gap may be several eV too narrow.", "r²SCAN+U can choose the wrong magnetic order, or give one to a crystal that really has none."], "caution": "Some of these results are doubtful; see the notes after them.", "structure": {"cell": {"a": 5.602, "c": 5.535}, "sites": [["Ba", "1a", 0, 0, 0], ["Mn", "2d", "1/3", "2/3", 0.5], ["F", "6k", 0.3701, 0, 0.2901]], "relaxed_in": "r²SCAN+U (U = 1.7 eV on Mn)", "starting_structure": "a calculated one from the Alexandria database"}, "values": {"gap_slope_with_pressure_meV_per_GPa": -3.2, "gap_slope_with_log_volume_eV": 0.18, "least_direct_gap_slope_with_log_volume_eV": -0.14, "log_moment_slope_with_log_volume": 0.0, "hydrostatic_bulk_modulus_GPa": 58.0}, "ground_state": {"method": "r²SCAN+U", "program": "dft", "energy_above_hull_meV_per_atom": 26, "band_gap_eV": 3.42, "magnetic_order": "ferromagnetic", "kind_of_order_is_decided_in_this_method": false}, "notes_on_the_results": {"notes": ["With 2% less and more volume (steps of 0.02 in ln V), and the shape and atoms relaxed, in the same magnetic order, the pressure changes by +1.20 and −1.12 GPa, which is a bulk modulus of 58.0 GPa. Each 1% of volume changes a by 0.23% and c by 0.54%.", "The r²SCAN+U gap changes by −4 meV when squeezed and by +3 meV when stretched, so dE/d ln V is 0.18 eV and dE/dP is −3.2 meV per GPa.", "The least direct gap changes by +2 meV when squeezed and by −3 meV when stretched, so its dE/d ln V is −0.14 eV and its dE/dP is 2.4 meV per GPa.", "The integral of the spin density's size, which is 1.11 μB per atom, changes by 0.00% when squeezed and by 0.00% when stretched, so d ln m/d ln V is 0.00. The net moment doesn't change.", "A slope of under 1 eV in the volume is within the method's error, so even its sign is unsure.", "The remaining notes are on the crystal's structure and ground state.", "The magnetic order is undecided, since the lowest states are too close to rank with confidence.", "The gap depends on the order: in r²SCAN+U and on the same k-points, another state, with opposed spins and no net moment, has a gap that is 0.25 eV wider."]}, "run_times": {"this_property": ["r²SCAN+U relaxation in a fixed cell, 5 runs (9 atoms, 7×7×7 k-mesh, spin-polarised): from 10 s (2 steps) to 17 s (4 steps) on 16 vCPUs (AMD EPYC), summing to 69 s.", "r²SCAN+U single point with band energies, 3 runs (9 atoms, 7×7×7 k-mesh, bands at 41 k-points, spin-polarised): 10 to 11 s each on 16 vCPUs (AMD EPYC), summing to 32 s.", "Together these used 27 vCPU-minutes."]}}